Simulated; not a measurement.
{"formula": "Hg3RuO2F6", "space_group": "P-3m1", "property": "effective masses", "method": {"name": "r²SCAN+rVV10 without spin–orbit coupling or phonons, as the bare bands' conductivity masses, averaged over each edge's carriers at 300 K", "program": "The DFT code and BoltzTraP2 26.3.1"}, "notes": ["A carrier's mass is the harmonic mean over directions.", "The distance to the next band is the least at one k-point, among the states within 0.1 eV of the edge.", "The moments are held in their order, which a real crystal may have lost at 300 K. Another order, even of nearly the same energy, can halve or double a heavy mass.", "Values are capped at 50 mₑ. A heavier mass is only rough, and the interpolation's noise can make it far too light.", "The remaining notes are on the crystal's structure and ground state.", "The ground state's two gaps alone don't show whether spin–orbit coupling has inverted the bands.", "Without a U, the gap in r²SCAN+rVV10 of a compound with moments on an open d shell can be several times too narrow.", "With spin–orbit coupling a gap in r²SCAN+rVV10 is usually too narrow, unless the bands are inverted, so it needn't be nearer the real one than the gap without.", "The magnetic orders were compared without spin–orbit coupling, which is strong on Ru, and can change which is lowest.", "r²SCAN+rVV10 can choose the wrong magnetic order, or give one to a crystal that really has none."], "caution": "Some of these results are doubtful; see the notes after them.", "values": {"electron_mass_mₑ": 34, "electron_masses_by_direction_mₑ": {"in the ab plane": 24, "along c": "over 50"}, "electron_density_of_states_mass_mₑ": 24, "effective_density_of_conduction_states_at_300_K_per_cm3": 2.9e+21, "distance_to_the_next_conduction_band_of_its_spin_eV": 0.0, "hole_mass_mₑ": "over 50", "hole_masses_by_direction_mₑ": {"in the ab plane": "over 50", "along c": "over 50"}, "hole_mass_within_layers_mₑ": "over 50", "hole_density_of_states_mass_mₑ": 29, "effective_density_of_valence_states_at_300_K_per_cm3": 4e+21, "distance_to_the_next_valence_band_of_its_spin_eV": 0.73}, "structure": {"cell": {"a": 6.85, "c": 4.919}, "sites": [["Hg", "3e", 0.5, 0, 0], ["Ru", "1b", 0, 0, 0.5], ["O", "2d", "1/3", "2/3", 0.1141], ["F", "6i", 0.136, 0.864, 0.7134]], "relaxed_in": "r²SCAN+rVV10", "starting_structure": "a calculated one, made by putting other elements into a structure from the Materials Project or the Crystallography Open Database and relaxing it with the learned potential PET-OMat"}, "ground_state": {"method": "r²SCAN+rVV10", "program": "dft", "energy_above_hull_meV_per_atom": 104, "magnetic_order": "antiferromagnetic"}, "notes_on_the_results": {"notes": ["Spin–orbit coupling, which is left out, takes much of r²SCAN+rVV10's gap, so the real masses may be far from these, and even several times lighter.", "Electrons: 23.5 mₑ in the ab plane and 460 along c, with a harmonic mean of 34.4. Their density-of-states mass, with all bands and valleys, is 23.8 mₑ. At the edge's own wavevector, the next band of its spin lies 0.09 eV higher. Among the states within 0.1 eV of the edge, that vertical distance falls to zero.", "Holes: 760 mₑ in the ab plane and 39000 along c, with a harmonic mean of 1100. Within the layers the harmonic mean is 770. Their density-of-states mass, with all bands and valleys, is 29.5 mₑ. At the edge's own wavevector, the next band of its spin lies 0.75 eV lower. Among the states within 0.1 eV of the edge, that vertical distance falls to about 0.73 eV.", "The gap of these bands, 0.65 eV, is well under HSE06's, 2.48, so their edges may be other states than the real ones, or have other shapes.", "The magnetic cell is twice as large as the crystal's primitive cell. That folds the bands, so the next band can be the same one, brought from another wavevector."], "on_the_method": {"known_error": "We have no test on magnets or on bands as narrow as its electrons' and holes', whose masses depend strongly on the functional, and whose real carriers often hop as small polarons."}}, "run_times": {"this_property": ["r²SCAN+rVV10 single point with band energies, 6 runs (24 atoms, 144 k-points, spin-polarised): from 27 s (bands at 1 k-point) to 3.7 min (bands at 320 k-points) on 16 vCPUs (Intel Xeon), summing to 8.0 min.", "BoltzTraP2, band interpolation and Boltzmann transport (24 atoms, 10 bands, 111 irreducible k-points): 3 s on 4 vCPUs (AMD EPYC).", "Together these used 2.1 vCPU-hours."]}}